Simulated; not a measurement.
{"series": "Guests in place of Cu at the coincidence interface of Al-terminated θ-CuAl2(001) with O-terminated α-quartz SiO2(0001)", "what_changes": "the guest", "about": "These values are gathered from the members' own records, and the series may have further members that aren't given here. A pair of members is compared in the methods that have both. The methods disagree on it if two put it in opposite orders, each by more than any stated margin, and it's otherwise too close to tell if one is within that margin. Signs are counted likewise. A percentage is null where the mean size is within the margin. Agreement between methods doesn't show that they're right.", "quantities": [{"quantity": "segregation energy, in eV: the guest's lowest form at the interface less its lowest in the bulk, so negative where it's bound", "methods_and_checks": [{"for": ["Al in place of Cu", "Si in place of Cu", "S in place of Cu", "Cl in place of Cu", "Ti in place of Cu", "Ni in place of Cu", "Mo in place of Cu", "Ru in place of Cu", "Ta in place of Cu", "W in place of Cu"], "about": "r²SCAN relaxations, from a learned potential's search, with the other methods as single points on those structures, scaled to their own lattices. They're at 0 K, with one guest in a small periodic cell. A guest is kept to its named sort of site, in the bulk too, though it may prefer another. In our tests on 6 cases at interfaces, twice the area moved the lowest segregation energy by 0.04 eV on average (8% of the mean size, and at most 0.11 eV), and the change in the work of separation by 0.07 eV on average (8% of the mean size, and at most 0.18 eV). Harder searches on other potentials found a form over 0.05 eV lower, in the bulk or at the interface, in none of 20 random cases, and on the faces in 4 of 20. None of those tests had a compound wire or SiO2. Too few measurements could be compared to pass or fail our segregation energies at interfaces. Against the only one, a loosely measured enthalpy at Al's interface with Al₂O₃, r²SCAN bound the guest too weakly, by 57% of the measured size."}, {"for": ["Mn in place of Cu", "Co in place of Cu"], "about": "r²SCAN relaxations, from a learned potential's search, with the other methods as single points on those structures, scaled to their own lattices. They're at 0 K, with one guest in a small periodic cell. A guest is kept to its named sort of site, in the bulk too, though it may prefer another. In our tests on 6 cases at interfaces, twice the area moved the lowest segregation energy by 0.04 eV on average (8% of the mean size, and at most 0.11 eV), and the change in the work of separation by 0.07 eV on average (8% of the mean size, and at most 0.18 eV). Harder searches on other potentials found a form over 0.05 eV lower, in the bulk or at the interface, in none of 20 random cases, and on the faces in 4 of 20. None of those tests had a compound wire or SiO2. Too few measurements could be compared to pass or fail our segregation energies at interfaces. Against the only one, a loosely measured enthalpy at Al's interface with Al₂O₃, r²SCAN bound the guest too weakly, by 57% of the measured size."}], "members": [{"member": "Al in place of Cu", "PBEsol": -0.24, "RPBE": -0.16}, {"member": "Si in place of Cu", "r²SCAN": -0.22, "RPBE": -0.18}, {"member": "S in place of Cu", "r²SCAN": -2.39, "PBEsol": -2.25, "RPBE": -2.11}, {"member": "Cl in place of Cu", "note": "Some forms at the interface were set aside, since their host stayed below the clean cell's energy without the guest. So that cell isn't its own lowest form.", "r²SCAN": -3.33, "PBEsol": -3.08, "RPBE": -2.95}, {"member": "Ti in place of Cu", "r²SCAN": -1.06, "PBEsol": -0.83, "RPBE": -0.77}, {"member": "Mn in place of Cu", "r²SCAN": -0.24}, {"member": "Co in place of Cu", "r²SCAN": -0.44, "PBEsol": -0.41, "RPBE": -0.43}, {"member": "Ni in place of Cu", "r²SCAN": -0.28, "PBEsol": -0.26, "RPBE": -0.28}, {"member": "Mo in place of Cu", "r²SCAN": -1.22, "PBEsol": -1.13, "RPBE": -1.01}, {"member": "Ru in place of Cu", "r²SCAN": -0.79, "PBEsol": -0.73}, {"member": "Ta in place of Cu", "r²SCAN": -1.31, "PBEsol": -1.01, "RPBE": -0.9}, {"member": "W in place of Cu", "r²SCAN": -1.2, "PBEsol": -1.1, "RPBE": -0.98}]}, {"quantity": "change in the ideal work of separation, in eV for each guest, when the interface is parted into two free faces, with the guest on the face of the wire", "methods_and_checks": [{"for": ["Al in place of Cu", "Si in place of Cu", "S in place of Cu", "Cl in place of Cu", "Ti in place of Cu", "Ni in place of Cu", "Mo in place of Cu", "Ru in place of Cu", "Ta in place of Cu", "W in place of Cu"], "about": "r²SCAN relaxations, from a learned potential's search, with the other methods as single points on those structures, scaled to their own lattices. They're at 0 K, with one guest in a small periodic cell. A guest is kept to its named sort of site, in the bulk too, though it may prefer another. In our tests on 6 cases at interfaces, twice the area moved the lowest segregation energy by 0.04 eV on average (8% of the mean size, and at most 0.11 eV), and the change in the work of separation by 0.07 eV on average (8% of the mean size, and at most 0.18 eV). Harder searches on other potentials found a form over 0.05 eV lower, in the bulk or at the interface, in none of 20 random cases, and on the faces in 4 of 20. None of those tests had a compound wire or SiO2. This sort missed its lab check, of the sign of a guest's effect on adhesion. With the guest in the lowest form that counted on either face, r²SCAN (in some cases r²SCAN+rVV10) had the right sign in 12 of 13 cases where it lowers a measured adhesion, and in 6 of 11 where it raises one (3 of 11 before we found values on oxides' faces unsound, and stopped counting them). With the guest kept on the wire's face those were 9 of 13 and 9 of 11. Most of the measurements are loose, and a bare face can be far more reactive than a real one."}, {"for": ["Mn in place of Cu", "Co in place of Cu"], "about": "r²SCAN relaxations, from a learned potential's search, with the other methods as single points on those structures, scaled to their own lattices. They're at 0 K, with one guest in a small periodic cell. A guest is kept to its named sort of site, in the bulk too, though it may prefer another. In our tests on 6 cases at interfaces, twice the area moved the lowest segregation energy by 0.04 eV on average (8% of the mean size, and at most 0.11 eV), and the change in the work of separation by 0.07 eV on average (8% of the mean size, and at most 0.18 eV). Harder searches on other potentials found a form over 0.05 eV lower, in the bulk or at the interface, in none of 20 random cases, and on the faces in 4 of 20. None of those tests had a compound wire or SiO2. This sort missed its lab check, of the sign of a guest's effect on adhesion. With the guest in the lowest form that counted on either face, r²SCAN (in some cases r²SCAN+rVV10) had the right sign in 12 of 13 cases where it lowers a measured adhesion, and in 6 of 11 where it raises one (3 of 11 before we found values on oxides' faces unsound, and stopped counting them). With the guest kept on the wire's face those were 9 of 13 and 9 of 11. Most of the measurements are loose, and a bare face can be far more reactive than a real one."}], "members": [{"member": "Al in place of Cu", "note": "In r²SCAN, PBEsol and RPBE, on the faces, the cell without the guest is magnetic, and the guest can change its moments. The clean CuAl2 parts more easily within itself, so this isn't where the joint would break, and its own atoms may also gain by staying on the other face. So its faces are metastable, and the value of a guest that disturbs them is unsure by up to about 2.6 eV. The bare oxygen-rich face is far more reactive than a real one, and the lowest way of pairing its oxygens wasn't searched for.", "r²SCAN": 0.14, "RPBE": 0.13}, {"member": "Si in place of Cu", "note": "In r²SCAN, PBEsol and RPBE, on the faces, the cell without the guest is magnetic, and the guest can change its moments. The clean CuAl2 parts more easily within itself, so this isn't where the joint would break, and its own atoms may also gain by staying on the other face. So its faces are metastable, and the value of a guest that disturbs them is unsure by up to about 2.6 eV. The bare oxygen-rich face is far more reactive than a real one, and the lowest way of pairing its oxygens wasn't searched for.", "r²SCAN": 0.12, "PBEsol": 0.15, "RPBE": 0.11}, {"member": "S in place of Cu", "note": "In r²SCAN, PBEsol and RPBE, on the faces, the cell without the guest is magnetic, and the guest can change its moments. The clean CuAl2 parts more easily within itself, so this isn't where the joint would break, and its own atoms may also gain by staying on the other face. So its faces are metastable, and the value of a guest that disturbs them is unsure by up to about 2.6 eV. The bare oxygen-rich face is far more reactive than a real one, and the lowest way of pairing its oxygens wasn't searched for.", "PBEsol": 0.09, "RPBE": 0.09}, {"member": "Cl in place of Cu", "note": "Some forms at the interface were set aside, since their host stayed below the clean cell's energy without the guest. So that cell isn't its own lowest form. In r²SCAN, PBEsol and RPBE, on the faces, the cell without the guest is magnetic, and the guest can change its moments. The clean CuAl2 parts more easily within itself, so this isn't where the joint would break, and its own atoms may also gain by staying on the other face. So its faces are metastable, and the value of a guest that disturbs them is unsure by up to about 2.6 eV. The bare oxygen-rich face is far more reactive than a real one, and the lowest way of pairing its oxygens wasn't searched for.", "r²SCAN": 0.13, "PBEsol": 0.01, "RPBE": -0.09}, {"member": "Ti in place of Cu", "note": "A form that counts on the faces moves three or more of the host's atoms by over 0.6 Å in this narrow cell, so its energy may depend on the coverage. In r²SCAN, PBEsol and RPBE, on the faces, the cell without the guest is magnetic, and the guest can change its moments. The clean CuAl2 parts more easily within itself, so this isn't where the joint would break, and its own atoms may also gain by staying on the other face. So its faces are metastable, and the value of a guest that disturbs them is unsure by up to about 2.6 eV. The bare oxygen-rich face is far more reactive than a real one, and the lowest way of pairing its oxygens wasn't searched for.", "r²SCAN": 0.47, "PBEsol": 0.5, "RPBE": 0.35}, {"member": "Mn in place of Cu", "r²SCAN": 0.32}, {"member": "Co in place of Cu", "r²SCAN": 0.26, "PBEsol": 0.22}, {"member": "Ni in place of Cu", "note": "In r²SCAN, PBEsol and RPBE, on the faces, the cell without the guest is magnetic, and the guest can change its moments. The clean CuAl2 parts more easily within itself, so this isn't where the joint would break, and its own atoms may also gain by staying on the other face. So its faces are metastable, and the value of a guest that disturbs them is unsure by up to about 2.6 eV. The bare oxygen-rich face is far more reactive than a real one, and the lowest way of pairing its oxygens wasn't searched for.", "r²SCAN": 0.16, "PBEsol": 0.15, "RPBE": 0.14}, {"member": "Mo in place of Cu", "note": "In r²SCAN, PBEsol and RPBE, on the faces, the cell without the guest is magnetic, and the guest can change its moments. The clean CuAl2 parts more easily within itself, so this isn't where the joint would break, and its own atoms may also gain by staying on the other face. So its faces are metastable, and the value of a guest that disturbs them is unsure by up to about 2.6 eV. The bare oxygen-rich face is far more reactive than a real one, and the lowest way of pairing its oxygens wasn't searched for."}, {"member": "Ru in place of Cu", "note": "In r²SCAN, PBEsol and RPBE, on the faces, the cell without the guest is magnetic, and the guest can change its moments. The clean CuAl2 parts more easily within itself, so this isn't where the joint would break, and its own atoms may also gain by staying on the other face. So its faces are metastable, and the value of a guest that disturbs them is unsure by up to about 2.6 eV. The bare oxygen-rich face is far more reactive than a real one, and the lowest way of pairing its oxygens wasn't searched for.", "r²SCAN": 0.36, "PBEsol": 0.34}, {"member": "Ta in place of Cu", "note": "A form that counts on the faces moves three or more of the host's atoms by over 0.6 Å in this narrow cell, so its energy may depend on the coverage. In r²SCAN, PBEsol and RPBE, on the faces, the cell without the guest is magnetic, and the guest can change its moments. The clean CuAl2 parts more easily within itself, so this isn't where the joint would break, and its own atoms may also gain by staying on the other face. So its faces are metastable, and the value of a guest that disturbs them is unsure by up to about 2.6 eV. The bare oxygen-rich face is far more reactive than a real one, and the lowest way of pairing its oxygens wasn't searched for.", "r²SCAN": 0.33, "PBEsol": 0.31}, {"member": "W in place of Cu", "note": "In r²SCAN, PBEsol and RPBE, on the faces, the cell without the guest is magnetic, and the guest can change its moments. The clean CuAl2 parts more easily within itself, so this isn't where the joint would break, and its own atoms may also gain by staying on the other face. So its faces are metastable, and the value of a guest that disturbs them is unsure by up to about 2.6 eV. The bare oxygen-rich face is far more reactive than a real one, and the lowest way of pairing its oxygens wasn't searched for."}]}]}